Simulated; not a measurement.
{"formula": "YPt2Al2", "space_group": "P4/nmm", "property": "relaxed structure and formation energy", "method": {"name": "r²SCAN", "program": "our DFT code", "known_error": "On alloys and other crystals with few anions or none in our tests, it missed measured formation enthalpies by 0.05 eV per atom and volumes by 1.5% on average. Its competing phases and elements may have used any of our builds. Put on one zero, their energies agreed within 0.13 meV per atom in nine of ten, but about one magnetic run in fifty ended in another state."}, "notes": ["A learned potential took the relaxation's first steps, and DFT finished it. No distortion of lower symmetry was looked for, except any that an order of spins or orbitals brings, so the crystal may be unstable against one.", "The values with spin–orbit coupling rest on a further run, with no atom moved. All the others leave it out. In our tests on six compounds, our DFT code and VASP differed by 0.01 eV per atom on average in the coupling's effect on the formation energy.", "The hull is built from a list of measured and predicted phases of these elements, in the same method. Most of those were relaxed by a learned potential and then loosely by DFT, which in a few left the potential's cell as it was.", "In our tests the cohesive energies of 22 transition metals missed by 0.4 eV per atom on average, and a compound carries its elements' errors in proportion.", "The states at the Fermi level are averaged over about 0.1 eV.", "A label such as Pt1 counts that element's sites, in the structure's order.", "The formation energy is relative to hcp Y (ferromagnetic in r²SCAN, unlike the real metal; the moments lower that metal by about 40 meV per Y atom), fcc Pt and fcc Al."], "structure": {"origin_choice": 2, "cell": {"a": 4.143, "c": 10.592}, "sites": [["Y", "2c", 0.25, 0.25, 0.2539], ["Pt", "2a", 0.75, 0.25, 0], ["Pt", "2c", 0.25, 0.25, 0.6374], ["Al", "2b", 0.75, 0.25, 0.5], ["Al", "2c", 0.25, 0.25, 0.8683]], "relaxed_in": "r²SCAN", "before_relaxation": {"source": "a calculated one from the Alexandria database", "space_group": "P4/nmm", "origin_choice": 2, "cell": {"a": 4.126, "c": 10.85}, "sites": [["Y", "2c", 0.25, 0.25, 0.2526], ["Pt", "2a", 0.75, 0.25, 0], ["Pt", "2c", 0.25, 0.25, 0.6383], ["Al", "2b", 0.75, 0.25, 0.5], ["Al", "2c", 0.25, 0.25, 0.8675]]}}, "values": {"formation_energy_eV_per_atom": -1.208, "energy_above_hull_meV_per_atom": 8, "cohesive_energy_eV_per_atom": 5.74, "band_gap_eV": 0.0, "states_at_fermi_level_per_eV_per_atom": 0.58, "unenhanced_sommerfeld_coefficient_mJ_per_K2_per_mol_of_atoms": 1.37, "density_g_per_cm3": 9.74, "volume_Å3_per_atom": 18.18, "magnetic_order": "none", "formation_energy_with_spin_orbit_eV_per_atom": -1.198, "band_gap_with_spin_orbit_eV": 0.0, "states_at_fermi_level_with_spin_orbit_per_eV_per_atom": 0.55, "dimensions_of_bonding": 3, "is_polar": false, "nearest_neighbours_Å": {"Pt–Al": 2.45, "Y–Pt": 3.15}, "neighbours": {"Y": "8 Pt (4 at 3.15 and 4 at 3.39 Å) and 8 Al (4 at 3.20 and 4 at 3.33 Å)", "Pt1": "4 Al at 2.50 Å, 4 Pt at 2.93 Å and 4 Y at 3.39 Å [distorted cuboctahedron]", "Pt2": "5 Al (1 at 2.45 and 4 at 2.53 Å) and 4 Y at 3.15 Å", "Al1": "4 Pt at 2.53 Å, 4 Al at 2.93 Å and 4 Y at 3.33 Å [distorted cuboctahedron]", "Al2": "5 Pt (1 at 2.45 and 4 at 2.50 Å) and 4 Y at 3.20 Å"}, "lowest_mixture_of_other_formulas": [{"formula": "Y3Pt5Al6", "space_group": "Immm", "share_of_atoms": 0.7, "formation_energy_eV_per_atom": -1.199, "structure_is_from": "our own calculations"}, {"formula": "YPt3Al2", "space_group": "P6_3/mmc", "share_of_atoms": 0.3, "formation_energy_eV_per_atom": -1.257, "structure_is_from": "OQMD"}], "energy_above_that_mixture_meV_per_atom": 8}, "notes_on_the_results": {"notes": ["Another structure of this formula, one from OQMD in space group I4/mmm, lies 3 meV per atom below the crystal, which counts as a tie, and has nearly the same volume.", "No lower state came from starting with parallel or opposed spins. The first, coarse run had moments, which died in the relaxation."]}, "run_times": {"relaxation_and_ground_state": ["The learned potential PET-MAD, first guess at the structure, which DFT may not use (10 atoms): 10 s on 4 vCPUs (AMD EPYC).", "Our DFT code, r²SCAN single point, 8 runs (10 atoms): from 7 s (196 k-points, light settings) to 17 s (196 k-points, spin-polarised, light settings) on 4 vCPUs (AMD EPYC), summing to 89 s.", "Our DFT code, r²SCAN single point, 4 runs (20 atoms, spin-polarised, light settings): from 12 s (98 k-points) to 15 s (108 k-points) on 16 vCPUs (AMD EPYC), summing to 52 s.", "Our DFT code, r²SCAN relaxation, 3 runs (10 atoms): from 10 s (486 k-points, 5 steps) to 15 s (200 k-points, spin-polarised, 8 steps) on 16 vCPUs (AMD EPYC), summing to 39 s.", "Our DFT code, r²SCAN single point with band energies (10 atoms, 256 k-points, bands at 126 k-points): 7 s on 16 vCPUs (AMD EPYC).", "Our DFT code, r²SCAN single point with density of states (10 atoms, 147 k-points, 1,176-point k-mesh for the density of states): 13 s on 4 vCPUs (AMD EPYC).", "Our DFT code, r²SCAN+SOC single point with density of states (10 atoms, 147 k-points, 1,176-point k-mesh for the density of states): 19 s on 16 vCPUs (AMD EPYC).", "Together these used 39 vCPU-minutes."]}}